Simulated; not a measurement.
{"formula": "C10H26Cu3N4O20", "space_group": "P-1", "property": "magnetic ordering temperature, exchange couplings and magnons", "method": {"name": "r²SCAN+U+rVV10 (U = 3 eV on Cu) fit to collinear orders' energies, with a classical Monte Carlo", "program": "The DFT code and UppASD 6.0.2", "known_error": "Our tests had too few crystals with such spins to give its error."}, "notes": ["These values belong to the calculated collinear order, which may well not be the real one, and another order would have others.", "The couplings are from the energies of collinear orders, with the relaxed crystal held. 15 runs were made, in cells of up to 126 atoms. The k-meshes have 12 to 27 points.", "Without a U, this fit gave KCuF₃ five times its measured temperature, so with spins on Cu its temperatures may be far too high.", "The model leaves out anisotropy, which can hold a collinear order against a small gain.", "The Curie–Weiss temperature is much rougher than an ordering temperature, and can have the wrong sign where couplings compete.", "A coupling's neighbours are the number of such pairs that an atom of its first site has, on average.", "With the same couplings, quantum spins S would have mean-field and Curie–Weiss temperatures (S + 1)/S times as large as these classical ones.", "With a U the couplings and magnons may still be too strong. Classical spins order too low, which can hide that in the temperature.", "An element's sites are numbered as they come in the structure.", "The remaining notes are on the crystal's structure and ground state.", "In our tests on ten oxides and oxychlorides of divalent Cu, the gap in r²SCAN with a U missed measured ones by 0.4 eV on average, and was from 1.0 too narrow to 0.4 too wide.", "r²SCAN+U+rVV10 can choose the wrong magnetic order, or give one to a crystal that really has none."], "caution": "Some of these results are doubtful; see the notes after them.", "values": {"curie_temperature_K": null, "mean_field_temperature_K": null, "curie_weiss_temperature_K": -11, "model_keeps_the_order": false, "magnon_bandwidth_meV": null, "mean_spins_with_what_they_induce_μB": {"Cu1": 1.0, "Cu2": 1.0}, "chief_couplings": [{"pair": "Cu1–Cu2", "distance_Å": 4.31, "neighbours": 2, "spins": "opposed", "J_meV": -2.15}, {"pair": "Cu1–Cu2", "distance_Å": 7.32, "neighbours": 2, "spins": "opposed", "J_meV": 0.01}, {"pair": "Cu2–Cu2", "distance_Å": 5.07, "neighbours": 1, "spins": "parallel", "J_meV": -0.18}, {"pair": "Cu2–Cu2", "distance_Å": 5.09, "neighbours": 1, "spins": "parallel", "J_meV": -0.01}]}, "structure": {"cell": {"a": 8.498, "b": 8.896, "c": 8.774, "alpha": 97.07, "beta": 101.14, "gamma": 117.15}, "sites": [["N", "2i", 0.0245, 0.0991, 0.2256], ["N", "2i", 0.083, 0.9093, 0.6819], ["H", "2i", 0.0003, 0.3084, 0.0075], ["H", "2i", 0.0716, 0.7796, 0.171], ["H", "2i", 0.1762, 0.5788, 0.7824], ["H", "2i", 0.1311, 0.573, 0.1782], ["H", "2i", 0.3231, 0.2583, 0.9085], ["H", "2i", 0.2282, 0.5888, 0.0399], ["H", "2i", 0.3001, 0.4538, 0.5151], ["H", "2i", 0.3798, 0.6362, 0.8402], ["H", "2i", 0.4096, 0.3921, 0.7979], ["H", "2i", 0.4325, 0.8972, 0.854], ["H", "2i", 0.3834, 0.6607, 0.3092], ["H", "2i", 0.3986, 0.815, 0.4303], ["H", "2i", 0.3751, 0.9367, 0.1224], ["Cu", "1a", 0, 0, 0], ["Cu", "2i", 0.3207, 0.0783, 0.6631], ["C", "2i", 0.0118, 0.2312, 0.445], ["C", "2i", 0.0919, 0.7581, 0.4425], ["C", "2i", 0.1889, 0.3345, 0.4342], ["C", "2i", 0.1899, 0.2453, 0.2929], ["C", "2i", 0.3229, 0.2866, 0.1995], ["O", "2i", 0.0271, 0.6304, 0.3264], ["O", "2i", 0.0934, 0.8013, 0.0694], ["O", "2i", 0.1931, 0.5248, 0.1228], ["O", "2i", 0.2548, 0.8901, 0.4726], ["O", "2i", 0.287, 0.6633, 0.8674], ["O", "2i", 0.2645, 0.1822, 0.061], ["O", "2i", 0.3226, 0.2725, 0.7982], ["O", "2i", 0.494, 0.0068, 0.8235], ["O", "2i", 0.4694, 0.7588, 0.4012], ["O", "2i", 0.4807, 0.4156, 0.2512]], "relaxed_in": "r²SCAN+U+rVV10 (U = 3 eV on Cu)", "starting_structure": "a measured one from the Crystallography Open Database"}, "ground_state": {"method": "r²SCAN+U+rVV10", "program": "dft", "energy_above_hull_meV_per_atom": 123, "magnetic_order": "ferrimagnetic", "kind_of_order_is_decided_in_this_method": false}, "notes_on_the_results": {"notes": ["They are fitted to E = −Σ J e·e over pairs of unit vectors, so a positive J favours parallel spins. There are 7 couplings, out to 7.3 Å, which take in those of longer bonds. Of the couplings, 3 are too small to tell from none, and taken as none. The fit misses the energies by 0.00 meV per spin, where those energies span 3.0 meV per spin. One of the orders lies 0.15 meV per spin below the calculated order.", "All of one atom's couplings add up to: Cu1 +4.27, Cu2 +1.94 meV. In such a sum each counts as positive where it favours this order. In the model, parallel spins lie 2.8 meV per spin above this order, with the structure held.", "Cooled in UppASD, the model ends in another collinear order, 0.14 meV per spin below this order. That gain is 9.6% of the cooled state's energy. In that state the Cu2–Cu2 pairs at 5.07 Å that are parallel in this order have a mean cosine of −1.00, and the Cu1–Cu2 pairs at 7.32 Å that are opposed in this order have a mean cosine of +1.00.", "In a classical Monte Carlo (UppASD) the cooled state orders at 0.73 K, against 12 K in mean field. Since that state isn't the collinear order that was calculated, neither of its temperatures is given as a value. Many other orders have almost the same energy, and the order in which the simulated sample began may only be frozen in, so the Monte Carlo's figure is an upper bound. In a ferrimagnet the Curie–Weiss temperature describes only the susceptibility far above the transition, and says little about the transition itself.", "The remaining notes are on the crystal's structure and ground state.", "The crystal's relaxation moved far from the starting structure.", "Its volume ends 11% smaller than in the measured structure from which it began. The calculation leaves out thermal and zero-point expansion.", "The lowest calculated mixture of competing phases rests on the fitted energy of Cu, with which that metal's compounds are usually off by 0.1 eV for each of its atoms, and seldom by over 0.3. Alloys and other metal-rich compounds of Cu are left out in r²SCAN+U+rVV10, and one of them might lower the mixture.", "The magnetic order is undecided, since the lowest states are too close to rank with confidence.", "The gap depends on the order: in r²SCAN+U+rVV10 and on the same k-points, another state, with opposed spins and no net moment, has a gap that is 0.05 eV wider."]}, "run_times": {"this_property": ["r²SCAN+U+rVV10 single point, 15 runs (spin-polarised): from 18 s (126 atoms, 12 k-points) to 67 s (63 atoms, 3×3×3 k-mesh) on 16 vCPUs, summing to 11 min.", "UppASD, classical Heisenberg Monte Carlo temperature scan with the model's ground state (3 spins and 6 couplings per cell, supercells of some thousands of spins): 33 s on 16 vCPUs (AMD EPYC).", "Together these used 3.1 vCPU-hours."]}}